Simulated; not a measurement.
{"title": "Diffusion of Ge through TiAl₃, by Al vacancies", "series": ["Ge in intermetallic compounds, on a host atom's site", "Guests in TiAl₃, on the Al site"], "method": "Plane-wave PAW DFT in our DFT code, in a neutral periodic cell of the ideal crystal, of fixed size, at 0 K, with no zero-point energy or spin–orbit coupling. The learned potential PET-MAD-S 1.6 proposed starting structures, and gives none of the values. r²SCAN relaxed them with quicker settings: a 2×2×2 k-mesh, a smearing of 0.2 eV, coarser grids, larger cores for a host's late metals, and plane waves that fade out around 390 eV. r²SCAN's energies are single points at those structures, on a 6×6×5 mesh (interpolated from a coarser one) with that cutoff at 390 eV and a search for lower electronic and magnetic states, and are extrapolated from a smearing of 0.1 eV to none. PBEsol, RPBE and optB86b-vdW gave single points on the coarse mesh, with spin only where r²SCAN has moments and with those structures stretched to each one's own lattice, and take r²SCAN's correction for the mesh.", "search": "The potential found 19 forms and tried 66 paths between them. r²SCAN then made 15 relaxations, screened the saddles that could matter by single points, and made 9 climbing-image elastic bands, from bent starts. No saddle's vibrations were calculated. The search allows one vacancy, within 5.2 Å of the guest, and at most one host atom on a wrong site, so it leaves out clusters of vacancies. This is diffusion through the perfect lattice, while in a real film grain boundaries are often much faster.", "definitions": "The migration barrier is the highest saddle of the lowest path found on which the guest can travel without end, over the defect's lowest form. The pair has to travel as a whole, so the vacancy must also get round the guest, or leave it and come back. A binding energy is positive where the two attract. The activation energies are the highest saddle over the lone guest on its site, with and without the cost of making the vacancy, and hold at low temperature while few guests are paired. But where a vacancy costs less than the binding energy, most guests on these sites are paired in equilibrium, so the one with equilibrium vacancies counts from the pair, and equals the migration barrier. Clusters aren't allowed for. A guest that prefers another sort of site has to pay that difference too. A removed host atom goes to a reservoir at either of two limits. Each is where the host meets that pure element (hexagonal close-packed Ti; face-centred cubic Al) or, if that comes first, where the other element's vacancies cost nothing. Each method has its own limits, which are named as in r²SCAN. These are outer bounds, which ignore antisites, the host's other compounds and any that the guest would form. A relaxation volume is by how much the defect would swell the crystal at a fixed shape (which the bulk modulus also assumes), and directions are on the conventional cell's three axes.", "known_errors": "Against measurements, the main method's activation energies with equilibrium vacancies, taken at a pure element's chemical potential or midway between the two and not at these records' narrower limits, were 51% off on average (2.25 eV, and at worst 101% too high, for Mo in MoSi₂) for 10 cases in TiC, ZrC, NbC, NiAl, MoSi₂, TiSi₂, CoSi₂ and TiN, and 9 were too high. That misses our mark for the values. The other functionals erred alike. The cell's size and the search's limits explain a part. The rest, which wasn't tested, is probably that real samples are off stoichiometry, and diffuse by clusters of defects or along boundaries. So diffusion in a real film may be many decades faster. The barrier wasn't checked apart from the other terms. In tests, a final mesh 1.6 times as dense moved 9 barriers by 0.01 eV on average (0.4% of their size, and 0.03 eV at most), and 21 vacancies' formation energies by 0.03 eV on average (1.4% of their size, and 0.13 eV at most). Cells of twice the size moved 14 barriers by 0.09 eV on average (3.0% of their size, and 0.39 eV at most), and 12 vacancies' formation energies by 0.07 eV on average (2.3% of their size, and 0.29 eV at most). VASP in our DFT code's place moved 7 barriers by 0.01 eV on average (0.3% of their size, and 0.02 eV at most), and 4 vacancies' formation energies by 0.01 eV on average (0.3% of their size, and 0.02 eV at most). The search can miss a lower path or form. Of 53 routes that a test searched again, twice as hard and with other potentials, 4 ended with a saddle or a resting form over 0.1 eV lower, and 2 with one that much higher, by up to 23% of the barrier. Binding energies are less sure in proportion. The denser mesh moved 7 of them by 0.03 eV on average (9% of their size, and 0.06 eV at most), and the larger cells moved 10 by 0.04 eV (10%, and 0.14 eV at most).", "doubts": ["Some of these results are doubtful; see the notes after them."], "host": {"name": "TiAl₃", "structure": "TiAl₃ type", "space_group": "I4/mmm (139)", "r²SCAN lattice constants, Å": [3.825, 3.825, 8.56], "r²SCAN bulk modulus, GPa": 115, "supercell": "108 sites, at least 11.48 Å from their images", "formation energy, eV per atom": {"r²SCAN": -0.44, "PBEsol": -0.4, "RPBE": -0.39, "optB86b-vdW": -0.4}, "r²SCAN mean Bader charges, e": {"Ti": 0.9, "Al": -0.3}, "r²SCAN chemical potentials, in eV from the pure elements'": {"Ti-rich": {"Ti": 0.0, "Al": -0.58}, "Al-rich": {"Ti": -1.74, "Al": 0.0}}}, "values": {"migration barrier, eV": {"r²SCAN": 1.11, "PBEsol": 0.9, "RPBE": 0.93, "optB86b-vdW": 0.86}, "vacancy's formation energy, eV": {"against pure Al": {"r²SCAN": 2.55, "PBEsol": 2.56, "RPBE": 2.28, "optB86b-vdW": 2.44}, "Ti-rich": {"r²SCAN": 1.97, "PBEsol": 2.02, "RPBE": 1.76, "optB86b-vdW": 1.9}, "Al-rich": {"r²SCAN": 2.55, "PBEsol": 2.56, "RPBE": 2.28, "optB86b-vdW": 2.44}}, "activation energy with equilibrium vacancies, eV": {"Ti-rich": {"r²SCAN": 2.93, "PBEsol": 2.79, "RPBE": 2.57, "optB86b-vdW": 2.63}, "Al-rich": {"r²SCAN": 3.51, "PBEsol": 3.33, "RPBE": 3.09, "optB86b-vdW": 3.17}}, "binding energy of the lowest pair, eV": {"r²SCAN": 0.15, "PBEsol": 0.13, "RPBE": 0.12, "optB86b-vdW": 0.12}, "activation energy at a fixed concentration of vacancies, eV": {"r²SCAN": 0.96, "PBEsol": 0.77, "RPBE": 0.81, "optB86b-vdW": 0.73}, "the path's highest hop that moves the guest": {"in which": "the guest moves 2.63 Å", "its top over the lowest pair, eV": {"r²SCAN": 0.9, "PBEsol": 0.74, "RPBE": 0.72, "optB86b-vdW": 0.68}}, "directions": "That barrier is for travel within the (0 0 1) plane or any equivalent. A vacancy that goes further than 5.2 Å from the guest wasn't tried, and might open more directions at that barrier.", "migration barrier in all three dimensions (an upper bound), eV": {"r²SCAN": 1.41, "PBEsol": 1.24, "RPBE": 1.22, "optB86b-vdW": 1.18}, "agreement": "r²SCAN, PBEsol, RPBE and optB86b-vdW put the migration barrier from 0.86 to 1.11 eV, a spread of 23% of r²SCAN's value."}, "rates": {"about": "Each is log₁₀ of a rate in s⁻¹, as ν exp(−E/kT) with that functional's energy. ν is 4.4 THz, the frequency in a sine-shaped well of the limiting hop's r²SCAN height, length and mass. That leaves out the entropy and the number of equivalent hops, which can add two or more decades, and an error of 0.1 eV is 0.75 decades at 400 °C.", "one pair's passages over the highest saddle": {"100 °C": {"r²SCAN": -2.3, "PBEsol": 0.5, "RPBE": 0.1, "optB86b-vdW": 1.1}, "400 °C": {"r²SCAN": 4.3, "PBEsol": 5.9, "RPBE": 5.7, "optB86b-vdW": 6.2}, "800 °C": {"r²SCAN": 7.4, "PBEsol": 8.4, "RPBE": 8.3, "optB86b-vdW": 8.6}}}, "the lowest form, in r²SCAN": {"form": "The guest is on a site of Al, 0.05 Å from its centre. Empty site: Al (2.8 Å from the guest).", "guest's nearest atoms' distances, Å": {"Al": [2.68, 2.69, 2.72, 2.72, 2.91, 2.95, 2.95], "Ti": [2.81, 2.81, 2.86, 2.88]}, "guest's Bader charge, e": -1.66, "guest's Bader volume, Å³": 25.0, "guest's moment, μB": 0.0, "relaxation volume, Å³": -3.9, "atoms around the guest (x y z from it, Å)": "Al 1.90 1.90 -0.02; Al -1.90 1.90 -0.02; Al 1.91 -1.94 -0.04; Al -1.91 -1.94 -0.04; Ti -1.89 -0.04 2.07; Ti 1.89 -0.04 2.07; Ti 0.00 1.87 -2.16; Ti 0.00 -1.90 -2.16; Al 0.00 -1.95 2.16; Al 1.93 -0.02 -2.22; Al -1.94 -0.02 -2.22"}, "the highest saddle, in r²SCAN": {"on a hop in which": "an atom of Al moves 2.64 Å", "that atom's nearest atoms' distances, Å": {"Ti": [2.61, 2.63], "Al": [2.63, 2.66, 2.9, 2.94, 2.97], "Ge": [2.93]}, "guest's nearest atoms' distances, Å": {"Al": [2.68, 2.7, 2.76, 2.86, 2.93, 2.96, 2.97, 2.99], "Ti": [2.8, 2.84, 2.88, 2.88]}, "guest's Bader charge, e": -1.53, "guest's Bader volume, Å³": 23.8, "guest's moment, μB": 0.0, "relaxation volume, Å³": -2.6, "atoms around the guest (x y z from it, Å)": "Al -1.91 -1.88 0.00; Al 1.96 1.86 0.00; Al 1.96 -1.95 0.00; Ti 0.05 1.82 -2.12; Ti -1.80 -0.08 2.20; Al 0.04 1.88 2.15; Ti 0.05 -1.94 -2.13; Ti 1.95 -0.05 2.13; Al -2.78 0.95 -0.02; Al 0.07 -2.00 2.18; Al 2.00 -0.06 -2.20; Al -1.89 -0.05 -2.32"}, "path": {"about": "Energies here are r²SCAN's with the quicker settings, over form A, which is the lowest with the final ones. These hops can be repeated without end, and each round advances the guest by 1.91 Å along [0 1 0] on average.", "forms": {"A": {"energy, eV": 0.0, "form": "The guest is on a site of Al, 0.05 Å from its centre. Empty site: Al (2.8 Å from the guest)."}, "B": {"energy, eV": 0.37, "form": "The guest is on a site of Al, 0.04 Å from its centre. Empty site: Al (2.7 Å from the guest)."}, "C": {"energy, eV": 0.54, "form": "The guest is on a site of Al, 0.03 Å from its centre. Empty site: Al (3.8 Å from the guest)."}}, "hops": [{"from": "B", "to": "C", "in which": "an atom of Al moves 2.64 Å", "top, eV": 1.13}, {"from": "C", "to": "B", "in which": "an atom of Al moves 2.64 Å", "top, eV": 1.13}, {"from": "B", "to": "B", "in which": "the guest moves 2.63 Å", "top, eV": 0.93}]}, "notes_on_the_results": {"doubts": ["A host atom's hop limits the path, and atoms can take wrong sites well under its top. Cycles with two host atoms on wrong sites weren't tried, so the barrier is an upper bound."]}, "run_times": ["r²SCAN relaxation of the perfect supercell, in our DFT code (108 atoms): 36 s on 16 vCPUs (AMD EPYC).", "r²SCAN single points at the full cutoff, on the fine mesh with a search for lower electronic states, and on the coarse mesh, in our DFT code, 8 runs (107 to 108 atoms): 503 to 870 s each on 16 vCPUs (AMD EPYC, Intel Xeon).", "single points in PBEsol, RPBE, optB86b-vdW, in our DFT code, 4 runs (107 to 108 atoms): 55 to 279 s each on 8 vCPUs (AMD EPYC).", "relaxations of a reference crystal or molecule in each functional, in our DFT code, 8 runs (1 to 8 atoms): 5 to 43 s each on 8 vCPUs (AMD EPYC, Intel Xeon).", "a search for forms and paths with the learned potential PET-MAD-S 1.6, which only proposes structures (107 atoms): 599 s on 8 vCPUs (Intel Xeon).", "a stretch of the search for the lowest path, which is many r²SCAN relaxations and elastic bands, in our DFT code, 2 runs (107 atoms): 1,794 to 2,757 s each on 16 vCPUs (AMD EPYC 9755, Intel Xeon).", "a search for single sites' forms with the learned potential PET-MAD-S 1.6, which only proposes structures, 2 runs (107 to 108 atoms): 115 to 367 s each on 4 vCPUs (AMD EPYC, Intel Xeon).", "r²SCAN relaxations of one site, in our DFT code, 2 runs (107 to 108 atoms): 139 to 216 s each on 8 vCPUs (AMD EPYC, Intel Xeon)."]}